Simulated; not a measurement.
{"formula": "YPt2Al", "space_group": "Pnma", "property": "Bader charges", "method": {"name": "r²SCAN, with Bader's analysis of the density", "program": "our DFT code", "known_error": "In our tests on over 100 crystals, our DFT code's and VASP's mean charges of an element differed by 0.01 e in the median, and by about 0.3 e at most, in perchlorates, where our DFT code's match a calculation with all the electrons."}, "notes": ["A Bader charge is not an oxidation state: in a salt it's usually smaller, and in an alloy it also counts how the atoms share the space.", "Our own script averages the atoms' charges, and gives any maximum of the density on a bond between two like atoms of a non-metal or metalloid to those atoms.", "Electrons between the atoms, as in an electride, count as an atom's unless the density has a maximum there.", "The values leave out spin–orbit coupling."], "caution": "The crystal's structure or ground state is in some doubt; see the notes after the results.", "structure": {"cell": {"a": 7.252, "b": 7.034, "c": 5.704}, "sites": [["Y", "4c", 0.0256, 0.25, 0.1486], ["Pt", "8d", 0.1843, 0.0513, 0.5865], ["Al", "4c", 0.3847, 0.25, 0.8553]], "relaxed_in": "r²SCAN", "starting_structure": "a calculated one from the Alexandria database"}, "values": {"mean_charges_e": {"Y": 1.81, "Pt": -1.88, "Al": 1.94}, "mean_basin_volumes_Å3": {"Y": 14.4, "Pt": 26.1, "Al": 6.2}}, "ground_state": {"method": "r²SCAN", "program": "our DFT code", "energy_above_hull_meV_per_atom": 40, "magnetic_order": "none"}, "notes_on_the_results": {"notes": ["The remaining notes are on the crystal's structure and ground state.", "Another structure of this formula, one built by analogy with a form of YPd₂Al, in space group P6_3/mmc, lies 21 meV per atom below the crystal."]}, "run_times": {"this_property": ["Our DFT code, r²SCAN single point with Bader charges (16 atoms, 300 k-points): 27 s on 16 vCPUs (Intel Xeon)."]}}